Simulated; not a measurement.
{"formula": "Ni0.2Mg0.8Au2F8", "space_group": "P2_1/c", "property": "random alloy", "of": {"alloy": "Ni1-xMgxAu2F8", "x": 0.8}, "method": {"name": "r²SCAN+U (U = 2.4 eV on Ni) on a special quasirandom cell of 110 atoms, at 0 K and without the entropy of mixing; the gap is HSE06's without spin–orbit coupling, from that cell's highest filled level to its lowest empty one", "program": "The DFT code, and icet 4.0 for the arrangement", "known_error": "In our tests on 44 magnetic insulators of 3d metals, HSE06 missed the measured gap, mostly an edge of absorption, by 0.7 eV on average, and was usually too wide."}, "notes": ["The gap is that of one small arrangement, whose outermost levels may lie on a few atoms, so it can differ in a larger cell.", "In our tests two codes' mixing energies differed by up to 1.3 meV per atom, which here would be 0.09 eV in the interaction parameter.", "r²SCAN+U can choose the wrong magnetic order for an end member, or give one to a crystal that really has none.", "Spin–orbit coupling is left out, which may narrow the gap.", "The cell holds only 2 Ni atoms, so it is a rough stand-in for a random alloy.", "The distances are means over each shared site's 6 nearest atoms.", "The formation energy is relative to hcp Mg, Ni's fitted energy, fcc Au and F₂'s fitted energy."], "structure": {"cell": {"a": 5.49, "b": 5.535, "c": 10.696, "beta": 109.58}, "sites": [[{"Ni": 0.2, "Mg": 0.8}, "2a", 0, 0, 0], ["Au", "4e", 0.3706, 0.2065, 0.3362], ["F", "4e", 0.0721, 0.099, 0.19], ["F", "4e", 0.1664, 0.2097, 0.4555], ["F", "4e", 0.3256, 0.6866, 0.5207], ["F", "4e", 0.4298, 0.6989, 0.279]], "relaxed_in": "r²SCAN+U", "starting_structure": "one between the relaxed NiAu2F8 and MgAu2F8, both begun in the structure of NiAu2F8, which is a measured one from the Crystallography Open Database"}, "values": {"band_gap_eV": 4.04, "mixing_energy_meV_per_atom": 0.0, "interaction_parameter_eV_per_shared_site": 0.002, "formation_energy_eV_per_atom": -1.849, "net_spin_moment_μB_per_atom": 0.0, "mean_sizes_of_spin_moments_in_atomic_spheres_μB": {"Ni": 1.74}, "density_g_per_cm3": 6.26, "volume_Å3_per_atom": 13.92, "volume_above_vegards_law_percent": 0.0, "mean_nearest_neighbour_distances_Å": {"Ni–F": 2.01, "Mg–F": 2.0}}, "ground_state": {"method": "r²SCAN+U", "program": "dft", "energy_above_hull_meV_per_atom": 0}, "notes_on_the_results": {"notes": ["The cell's spins were started in the antiferromagnetic order that was found for NiAu2F8. No other start was tried, so a lower state may exist, and a real alloy's spins may be disordered. The mixing energy is taken from each end member's own lowest state, which for MgAu2F8 has no moments.", "The structure is the supercell's average, in NiAu2F8's symmetry, and the atoms lie up to 0.04 Å from its sites. A learned potential took the relaxation's first steps, and DFT finished it."]}, "run_times": {"this_property": ["The learned potential PET-OMat, first guess at the structure, which DFT may not use (22 atoms): 14 s on 4 vCPUs (Intel Xeon).", "r²SCAN+U single point, 6 runs (22 atoms): from 9 s (36 k-points, light settings) to 23 s (36 k-points, spin-polarised) on 4 vCPUs (AMD EPYC), summing to 93 s.", "r²SCAN+U single point, 10 runs (spin-polarised): from 8 s (22 atoms, 36 k-points, light settings) to 32 s (22 atoms, 140 k-points) on 16 vCPUs (AMD EPYC), summing to 3.2 min.", "r²SCAN+U relaxation (22 atoms, 36 k-points, spin-polarised, 8 steps): 23 s on 16 vCPUs (AMD EPYC).", "r²SCAN+U single point with band energies, 4 runs (22 atoms, spin-polarised): from 15 s (24 k-points, bands at 16 k-points) to 59 s (140 k-points, bands at 142 k-points) on 16 vCPUs (AMD EPYC), summing to 2.4 min.", "r²SCAN+U+SOC single point with band energies (22 atoms, 24 k-points, bands at 16 k-points): 1.8 min on 16 vCPUs (AMD EPYC).", "The learned potential PET-MAD, first guess at the structure, which DFT may not use (22 atoms): 12 s on 4 vCPUs (AMD EPYC).", "r²SCAN single point (22 atoms, 36 k-points, spin-polarised): 20 s on 4 vCPUs (AMD EPYC).", "r²SCAN single point (22 atoms, 140 k-points): 14 s on 16 vCPUs (AMD EPYC).", "r²SCAN relaxation (22 atoms, 36 k-points, 6 steps): 11 s on 16 vCPUs (AMD EPYC).", "r²SCAN single point with band energies, 2 runs (22 atoms, 140 k-points): 14 s (bands at 52 k-points) and 18 s (bands at 95 k-points) on 16 vCPUs (AMD EPYC).", "The learned potential PET-OMat, relaxations of the shaken end members, with the choice of their supercell (110 atoms): 71 s on 4 vCPUs (AMD EPYC).", "icet and the learned potential PET-OMat, search for a special quasirandom structure, and its relaxation to start DFT from (110 atoms): 54 s on 4 vCPUs (AMD EPYC).", "r²SCAN+U relaxation (110 atoms, 8 k-points, spin-polarised, 7 steps): 3.2 min on 16 vCPUs (AMD EPYC).", "r²SCAN+U single point (110 atoms, 3×3×3 k-mesh, spin-polarised): 6.9 min on 16 vCPUs (AMD EPYC).", "r²SCAN+U single point with band energies, 3 runs (110 atoms, 3×3×3 k-mesh, spin-polarised): from 9.0 min (bands at 15 k-points) to 14 min (bands at 54 k-points) on 16 vCPUs (AMD EPYC), summing to 37 min.", "HSE06 single point with band energies (110 atoms, 4 k-points, bands at 3 k-points, spin-polarised): 6.8 min on 32 vCPUs (AMD EPYC).", "Together these used 19 vCPU-hours.", "Of these, the runs added for a random alloy's supercell (methods run: a learned potential, r²SCAN+U, r²SCAN, HSE06) used 18 vCPU-hours.", "A calculation may also rest on runs that weren't added for it.", "Its runs, timed or not, include those on its pure end members."]}}